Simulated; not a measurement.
{"formula": "Ca2MgIr4Ge3", "space_group": "P-4m2", "property": "Mössbauer parameters", "of": {"nucleus": "193Ir"}, "method": {"name": "r²SCAN", "program": "dft", "known_error": "These runs use's own PAW data, which differ from the ground state's."}, "notes": ["Spin–orbit coupling is left out, which can move the gradients at and beside Ir. In our tests it moved some heavy elements' by next to nothing, and Bi's in Bi₂Se₃ by over half."], "values": {"sites": {"Ir1": {"isomer_shift_mm_per_s": -0.42, "quadrupole_splitting_mm_per_s": 3.13, "Vzz_1e21_V_per_m2": 20.3, "asymmetry": 0, "Vzz_axis": "along c"}, "Ir2": {"isomer_shift_mm_per_s": -0.45, "quadrupole_splitting_mm_per_s": 2.96, "Vzz_1e21_V_per_m2": 19.2, "asymmetry": 0, "Vzz_axis": "along c"}, "Ir3": {"isomer_shift_mm_per_s": 1.12, "quadrupole_splitting_mm_per_s": -3.47, "Vzz_1e21_V_per_m2": -20.6, "asymmetry": 0.77, "Vzz_axis": "along c (towards a neighbouring Ge)"}}, "mean_isomer_shift_mm_per_s": 0.34}, "structure": {"cell": {"a": 4.146, "c": 10.544}, "sites": [["Ca", "2g", 0, 0.5, 0.2555], ["Mg", "1a", 0, 0, 0], ["Ir", "1c", 0.5, 0.5, 0.5], ["Ir", "1d", 0, 0, 0.5], ["Ir", "2g", 0, 0.5, 0.8576], ["Ge", "1b", 0.5, 0.5, 0], ["Ge", "2g", 0, 0.5, 0.6261]], "relaxed_in": "r²SCAN", "starting_structure": "a calculated one from the Alexandria database"}, "ground_state": {"method": "r²SCAN", "program": "dft", "energy_above_hull_meV_per_atom": 0, "magnetic_order": "none"}, "notes_on_the_results": {"notes": ["The parameters are for atoms at rest. Velocities are for the γ ray of 73 keV. The splitting has the sign of eQVzz, for the ground level's tabulated quadrupole moment Q of +751 mb (Stone, IAEA, INDC(NDS)-0833, 2021). A site's number counts its element's sites in the structure's order.", "By Löwdin's projections in the DFT code, Ir1's d orbitals hold 8.13 electrons, and dxy + dx²−y² − (dxz + dyz)/2 − dz² is −0.21, with z along the axis of Vzz; Ir2's d orbitals hold 8.13 electrons, and dxy + dx²−y² − (dxz + dyz)/2 − dz² is −0.22, with z along the axis of Vzz; Ir3's d orbitals hold 8.41 electrons, and dxy + dx²−y² − (dxz + dyz)/2 − dz² is +0.19, with z along the axis of Vzz. These counts move charge from anions to cations, so they compare only between sites with like neighbours, and to about 0.03 electron. A positive imbalance makes Vzz more positive, but uneven p orbitals, which aren't counted, often outweigh it.", "The isomer shift is against Ir metal, from the density at the nucleus by a straight line that is fitted to the measured shifts of 7 sites. So few sites make the known error itself unsure, and five of them are complex ions, which we calculated in salts of our own choice."]}, "run_times": {"this_property": ["r²SCAN single point with electric field gradients (10 atoms, 2,250 k-points): 93 s on 4 vCPUs (Intel Xeon).", "r²SCAN single point with electric field gradients on a coarser k-mesh as a check (10 atoms, 968 k-points): 44 s on 4 vCPUs (Intel Xeon).", "r²SCAN single point (10 atoms, 486 k-points): 43 s on 4 vCPUs (AMD EPYC).", "Together these used 12 vCPU-minutes."]}}